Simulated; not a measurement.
{"subject": "Diffusion of P along the Σ7 (0001) twist boundary of Ru (hcp)", "series": ["Solutes and the host's own atoms diffusing along the Σ7 (0001) twist boundary of Ru (hcp), in which the moving element changes", "Diffusion of P along grain boundaries of Ru (hcp), in which the boundary changes", "Diffusion of P along the Σ7 (0001) twist boundary of metals, in which the host changes"], "method": "Plane-wave PAW r²SCAN, at a cutoff of 450 eV, with no spin–orbit coupling, zero-point energy, tunnelling or entropy. The periodic cell has 252 sites and one defect, 12.4 Å from its images. Its size is fixed, as are the atoms at its second boundary, 12.9 Å away. The perfect crystal's cell has 96 sites, and meshes that are about as dense. A learned potential proposed the defect's forms and the hops between them, some of several atoms at once, within about 4.5 Å of the boundary. An optimiser of ours then relaxed on r²SCAN's forces the forms that might be lowest, and the forms and saddles of the lowest routes, aiming at 0.03 eV/Å, on 4 k-points and with a Gaussian smearing of 0.25 eV. Those runs had no spin. It passed by those of the host's hops that the potential, corrected by the case's DFT results, put about 0.3 eV or more under their route's top. Hops in which atoms pass from site to site in a ring round the cell were left out. Each relaxed hop was traced from end to end, in steps that move no atom by more than about 1 Å, so a short one may have no points but its ends and its top. No frequencies were calculated. Each energy is a single point on 20 k-points, with a search for lower electronic states, extrapolated from a smearing of 0.15 eV. There the program solves a few k-points and interpolates to the rest, and the search's trials take a coarser mesh. The other methods are such single points on r²SCAN's deciding structures, on 20 k-points, scaled to their own volume of Ru: PBEsol (360 eV, lengths × 0.9954) and RPBE (360 eV, lengths × 1.0116). Lengths, charges and moments are r²SCAN's. A route is a chain of hops that carries P on without end, at least partly along the named direction, and its migration barrier is its highest point over that defect's lowest form. A guest and its vacancy or extra atom travel together, within about half the cell's width, so routes on which they part are left out. Each activation energy counts from the lowest state in its own cell, so where the boundary binds the mover it can have a higher one than the crystal and still carry more. An activation energy adds the cost of forming that defect from the lowest state of P in the same cell, with the host's atoms taken from or given to the perfect crystal.", "known_errors": "In random cases without a gap, a second search, twice as hard and on another potential, changed the easiest direction's value by 0.03 eV on average (2% of the mean value), and by over 0.1 eV in 4 of 32, and the other direction's by 0.02 eV on average (1% of the mean value), and by over 0.1 eV in 3 of 32. In tests, mostly of metals' grain boundaries, a new search in a cell of about twice the area changed the easiest direction's value by 0.15 eV on average (8% of the mean value), and by over 0.1 eV in 7 of 12, and the other direction's by 0.13 eV on average (6% of the mean value), and by over 0.1 eV in 3 of 11. One ordered boundary or interface at 0 K isn't a real one, which is more disordered and has many routes.", "lab_check": "This sort missed its lab check, of activation energies in metals. Differences between guests in one metal were off by 0.41 eV, or 148% of their measured size. Differences between metals' self-diffusion were off by 0.50 eV, or 54% of their measured size. Most guests' measurements are of the triple product, which includes segregation, and were compared with the route's top over the guest in the perfect crystal. The median of three of our higher-energy boundaries stood for a polycrystal. Each was taken in its easiest direction, though a real polycrystal needs the harder ones too.", "clean_boundary": {"method": "r²SCAN", "crystal": "hcp", "sigma": 7, "disorientation_deg": 21.79, "energy_J_m2": 1.159, "excess_volume_A": 0.14, "work_of_separation_J_m2": 4.52, "roomiest_hole_radius_A": 1.98, "roomiest_hole_radius_in_the_bulk_A": 1.89, "repeat_in_coincidence_cells": 1, "found_by": "A search of 5,149 trials on interatomic potentials, ranked by the learned PET-MAD, varied the grains' slide, the boundary's number of atoms and its repeat, at the crystal's composition. r²SCAN relaxed the lowest candidates, and this is the lowest of those that ended soundly, or the simplest that ties with it. Another form lies within 3% of its energy."}, "in_the_perfect_crystal": [{"defect": "P on a site", "searched": {"PET-MAD": {"starts": 5, "forms": 1}, "r²SCAN": {"forms": 1}}, "forms": [{"form": "A", "P": {"neighbours_A": {"Ru": [2.63, 2.63, 2.63, 2.63, 2.63, 2.64, 2.71, 2.72, 2.72, 2.72, 2.73, 2.73]}, "next_atom_beyond_those_A": 3.78, "Voronoi_volume_A3": 13.5, "from_the_nearest_Ru_site_A": 0.01, "Bader_charge_e": -0.37}, "over_the_lowest_form_eV": {"r²SCAN": 0.0}}], "lowest_form_over_the_lowest_state_of_P_here_eV": {"r²SCAN": 0.0, "PBEsol": 0.0, "RPBE": 0.0}}, {"defect": "P in place of Ru, with one Ru vacancy", "searched": {"PET-MAD": {"starts": 40, "forms": 12, "paths": 40}, "r²SCAN": {"forms": 3, "paths": 2, "further_tops_looked_at": 1}}, "forms": [{"form": "A", "P": {"neighbours_A": {"Ru": [2.57, 2.57, 2.58, 2.58, 2.66, 2.69, 2.69, 2.72, 2.72, 2.81, 2.81]}, "next_atom_beyond_those_A": 3.72, "Voronoi_volume_A3": 14.6, "from_the_nearest_Ru_site_A": 0.11, "Bader_charge_e": -0.38}, "emptiest_Ru_site_before_it_was_emptied": {"neighbours_A": {"Ru": [2.64, 2.64, 2.64, 2.64, 2.64, 2.64, 2.7, 2.7, 2.7, 2.7, 2.7, 2.7]}, "next_atom_beyond_those_A": 3.78, "Voronoi_volume_A3": 13.5}, "nearest_atom_to_that_site_now_A": 2.54, "P_to_that_A": 2.54, "over_the_lowest_form_eV": {"r²SCAN": 0.0}}, {"form": "B", "P": {"neighbours_A": {"Ru": [2.31, 2.32, 2.32, 2.32]}, "next_atom_beyond_those_A": 3.02, "Voronoi_volume_A3": 16.4, "from_the_nearest_Ru_site_A": 1.31, "Bader_charge_e": -0.11}, "emptiest_Ru_site_before_it_was_emptied": {"neighbours_A": {"Ru": [2.64, 2.64, 2.64, 2.64, 2.64, 2.64, 2.7, 2.7, 2.7, 2.7, 2.7, 2.7]}, "next_atom_beyond_those_A": 3.78, "Voronoi_volume_A3": 13.5}, "nearest_atom_to_that_site_now_A": 1.33, "P_to_that_A": 1.33, "over_the_lowest_form_eV": {"r²SCAN": 0.08}}, {"form": "C", "P": {"neighbours_A": {"Ru": [2.57, 2.58, 2.59, 2.59, 2.59, 2.6, 2.69, 2.7, 2.75, 2.85, 2.86]}, "next_atom_beyond_those_A": 3.66, "Voronoi_volume_A3": 14.4, "from_the_nearest_Ru_site_A": 0.16, "Bader_charge_e": -0.39}, "emptiest_Ru_site_before_it_was_emptied": {"neighbours_A": {"Ru": [2.64, 2.64, 2.64, 2.64, 2.64, 2.64, 2.7, 2.7, 2.7, 2.7, 2.7, 2.7]}, "next_atom_beyond_those_A": 3.78, "Voronoi_volume_A3": 13.5}, "nearest_atom_to_that_site_now_A": 2.61, "P_to_that_A": 2.71, "over_the_lowest_form_eV": {"r²SCAN": 0.09}}], "lowest_form_over_the_lowest_state_of_P_here_eV": {"r²SCAN": 2.3, "PBEsol": 2.54, "RPBE": 2.17}, "main_hops": [{"hop": 1, "between_forms": ["A", "B"], "atoms_that_move_A": [["P", 1.21]], "P_at_the_top": {"neighbours_A": {"Ru": [2.35, 2.35, 2.35, 2.35]}, "next_atom_beyond_those_A": 2.86, "Voronoi_volume_A3": 16.2, "Bader_charge_e": -0.17}, "top_over_its_two_ends_eV": {"r²SCAN": [0.1, 0.02]}, "top_over_the_lowest_form_eV": {"r²SCAN": 0.1}}, {"hop": 2, "between_forms": ["A", "C"], "atoms_that_move_A": [["Ru", 2.57]], "Ru_at_the_top": {"neighbours_A": {"P": [2.25], "Ru": [2.42, 2.54, 2.72, 2.74, 2.82]}, "next_atom_beyond_those_A": 2.93, "Voronoi_volume_A3": 17.3, "Bader_charge_e": 0.05}, "top_over_its_two_ends_eV": {"r²SCAN": [1.32, 1.23]}, "top_over_the_lowest_form_eV": {"r²SCAN": 1.32}}], "lowest_route_in_any_direction": {"hops_in_a_repeat": 8, "repeat_A": 4.26, "highest_hop": 2, "migration_barrier_eV": {"r²SCAN": 1.32, "PBEsol": 1.42, "RPBE": 1.18}}}, {"defect": "P as an interstitial, or on a site beside an interstitial Ru atom", "searched": {"PET-MAD": {"starts": 87, "forms": 15, "paths": 246}, "r²SCAN": {"forms": 2, "paths": 1, "further_tops_looked_at": 11}}, "forms": [{"form": "A", "P": {"neighbours_A": {"Ru": [2.13, 2.13, 2.13, 2.13, 2.13, 2.13]}, "next_atom_beyond_those_A": 3.34, "Voronoi_volume_A3": 9.7, "from_the_nearest_Ru_site_A": 1.89, "Bader_charge_e": 0.13}, "over_the_lowest_form_eV": {"r²SCAN": 0.0}}], "lowest_form_over_the_lowest_state_of_P_here_eV": {"r²SCAN": 3.06, "PBEsol": 3.37, "RPBE": 2.77}, "main_hops": [{"hop": 1, "between_forms": ["A", "A"], "atoms_that_move_A": [["P", 2.71]], "P_at_the_top": {"neighbours_A": {"Ru": [2.04, 2.07, 2.07, 2.17]}, "next_atom_beyond_those_A": 2.85, "Voronoi_volume_A3": 11.5, "Bader_charge_e": 0.52}}], "lowest_route_in_any_direction": {"hops_in_a_repeat": 1, "repeat_A": 2.7, "highest_hop": 1}}], "at_the_boundary": [{"defect": "P on a site", "searched": {"PET-MAD": {"starts": 22, "forms": 6}, "r²SCAN": {"forms": 1}}, "forms": [{"form": "A", "P": {"height_A": 1.35, "neighbours_A": {"Ru": [2.31, 2.39, 2.4, 2.49, 2.52, 2.63, 2.75, 2.89]}, "next_atom_beyond_those_A": 2.96, "Voronoi_volume_A3": 13.3, "from_the_nearest_Ru_site_A": 0.26, "Bader_charge_e": -0.27}, "over_the_lowest_form_eV": {"r²SCAN": 0.0}}], "lowest_form_over_the_lowest_state_of_P_here_eV": {"r²SCAN": 0.0, "PBEsol": 0.0, "RPBE": 0.0}}, {"defect": "P in place of Ru, with one Ru vacancy", "searched": {"PET-MAD": {"starts": 192, "forms": 165, "paths": 267}, "r²SCAN": {"forms": 16, "paths": 11, "further_tops_looked_at": 5}}, "forms": [{"form": "A", "P": {"height_A": 1.32, "neighbours_A": {"Ru": [2.31, 2.42, 2.42, 2.45, 2.5, 2.65, 2.79]}, "next_atom_beyond_those_A": 2.98, "Voronoi_volume_A3": 14.2, "from_the_nearest_Ru_site_A": 0.27, "Bader_charge_e": -0.28}, "emptiest_Ru_site_before_it_was_emptied": {"height_A": 1.19, "neighbours_A": {"Ru": [2.48, 2.58, 2.58, 2.63, 2.63, 2.65, 2.73, 2.75, 2.75, 2.75]}, "next_atom_beyond_those_A": 3.11, "Voronoi_volume_A3": 14.1}, "nearest_atom_to_that_site_now_A": 2.36, "P_to_that_A": 2.8, "over_the_lowest_form_eV": {"r²SCAN": 0.0}}, {"form": "B", "P": {"height_A": 1.31, "neighbours_A": {"Ru": [2.36, 2.41, 2.44, 2.54, 2.56, 2.61, 2.69, 2.83, 2.94]}, "next_atom_beyond_those_A": 3.19, "Voronoi_volume_A3": 14.2, "from_the_nearest_Ru_site_A": 0.19, "Bader_charge_e": -0.32}, "emptiest_Ru_site_before_it_was_emptied": {"height_A": 1.19, "neighbours_A": {"Ru": [2.48, 2.58, 2.58, 2.63, 2.63, 2.65, 2.73, 2.75, 2.75, 2.75]}, "next_atom_beyond_those_A": 3.11, "Voronoi_volume_A3": 14.1}, "nearest_atom_to_that_site_now_A": 2.34, "P_to_that_A": 2.9, "over_the_lowest_form_eV": {"r²SCAN": 0.04}}, {"form": "C", "P": {"height_A": 1.39, "neighbours_A": {"Ru": [2.36, 2.42, 2.44, 2.45, 2.57, 2.74, 2.76, 2.82, 2.85]}, "next_atom_beyond_those_A": 3.43, "Voronoi_volume_A3": 14.4, "from_the_nearest_Ru_site_A": 0.26, "Bader_charge_e": -0.33}, "emptiest_Ru_site_before_it_was_emptied": {"height_A": 1.16, "neighbours_A": {"Ru": [2.6, 2.61, 2.62, 2.63, 2.65, 2.7, 2.7, 2.72, 2.73, 2.74, 2.75]}, "next_atom_beyond_those_A": 3.11, "Voronoi_volume_A3": 14.0}, "nearest_atom_to_that_site_now_A": 2.5, "P_to_that_A": 2.63, "over_the_lowest_form_eV": {"r²SCAN": 0.35}}, {"form": "D", "P": {"height_A": 1.22, "neighbours_A": {"Ru": [2.41, 2.42, 2.46, 2.63, 2.64, 2.68, 2.75, 2.84, 2.89]}, "next_atom_beyond_those_A": 3.12, "Voronoi_volume_A3": 15.0, "from_the_nearest_Ru_site_A": 0.33, "Bader_charge_e": -0.32}, "emptiest_Ru_site_before_it_was_emptied": {"height_A": 1.19, "neighbours_A": {"Ru": [2.48, 2.58, 2.58, 2.63, 2.63, 2.65, 2.73, 2.75, 2.75, 2.75]}, "next_atom_beyond_those_A": 3.11, "Voronoi_volume_A3": 14.1}, "nearest_atom_to_that_site_now_A": 2.37, "P_to_that_A": 2.41, "over_the_lowest_form_eV": {"r²SCAN": 0.41}}, {"form": "E", "P": {"height_A": 1.0, "neighbours_A": {"Ru": [2.35, 2.4, 2.4, 2.49, 2.5, 2.77, 2.78]}, "next_atom_beyond_those_A": 3.09, "Voronoi_volume_A3": 15.1, "from_the_nearest_Ru_site_A": 0.69, "Bader_charge_e": -0.29}, "emptiest_Ru_site_before_it_was_emptied": {"height_A": 1.19, "neighbours_A": {"Ru": [2.48, 2.58, 2.58, 2.63, 2.63, 2.65, 2.73, 2.75, 2.75, 2.75]}, "next_atom_beyond_those_A": 3.11, "Voronoi_volume_A3": 14.1}, "nearest_atom_to_that_site_now_A": 2.09, "P_to_that_A": 2.09, "over_the_lowest_form_eV": {"r²SCAN": 0.43}}, {"form": "F", "P": {"height_A": 1.25, "neighbours_A": {"Ru": [2.41, 2.49, 2.5, 2.56, 2.57, 2.6, 2.71, 2.78, 2.88, 3.01]}, "next_atom_beyond_those_A": 3.33, "Voronoi_volume_A3": 14.3, "from_the_nearest_Ru_site_A": 0.22, "Bader_charge_e": -0.35}, "emptiest_Ru_site_before_it_was_emptied": {"height_A": 1.09, "neighbours_A": {"Ru": [2.65, 2.65, 2.65, 2.66, 2.66, 2.66, 2.72, 2.72, 2.72, 2.74, 2.74, 2.74]}, "next_atom_beyond_those_A": 3.81, "Voronoi_volume_A3": 13.8}, "nearest_atom_to_that_site_now_A": 2.55, "P_to_that_A": 2.61, "over_the_lowest_form_eV": {"r²SCAN": 0.79}}], "lowest_form_over_the_lowest_state_of_P_here_eV": {"r²SCAN": 1.55, "PBEsol": 1.74, "RPBE": 1.46}, "main_hops": [{"hop": 1, "between_forms": ["E", "C"], "atoms_that_move_A": [["P", 1.99]], "P_at_the_top": {"height_A": 1.16, "neighbours_A": {"Ru": [2.26, 2.32, 2.37, 2.38]}, "next_atom_beyond_those_A": 2.8, "Voronoi_volume_A3": 16.2, "Bader_charge_e": -0.18}, "top_over_its_two_ends_eV": {"r²SCAN": [0.15, 0.23]}, "top_over_the_lowest_form_eV": {"r²SCAN": 0.58}}, {"hop": 2, "between_forms": ["D", "F"], "atoms_that_move_A": [["Ru", 2.61]], "Ru_at_the_top": {"height_A": 1.05, "neighbours_A": {"P": [2.4], "Ru": [2.43, 2.6, 2.64, 2.66, 2.69, 2.87]}, "next_atom_beyond_those_A": 3.05, "Voronoi_volume_A3": 16.7, "Bader_charge_e": 0.07, "moment_muB": 0.4}, "top_over_its_two_ends_eV": {"r²SCAN": [1.35, 0.97]}, "top_over_the_lowest_form_eV": {"r²SCAN": 1.76}}], "lowest_route_along_[3-1-20]": {"hops_in_a_repeat": 13, "repeat_A": {"[3-1-20]": 6.2, "[-15-40]": 3.58}, "highest_hop": 2, "migration_barrier_eV": {"r²SCAN": 1.76, "PBEsol": 1.79, "RPBE": 1.64}}, "lowest_route_along_[-15-40]": {"hops_in_a_repeat": 13, "repeat_A": {"[3-1-20]": 6.2, "[-15-40]": 3.58}, "highest_hop": 2, "migration_barrier_eV": {"r²SCAN": 1.76, "PBEsol": 1.79, "RPBE": 1.64}}}, {"defect": "P as an interstitial, or on a site beside an interstitial Ru atom", "searched": {"PET-MAD": {"starts": 127, "forms": 34, "paths": 65}, "r²SCAN": {"forms": 3, "paths": 3, "further_tops_looked_at": 1}}, "forms": [{"form": "A", "P": {"height_A": 0.0, "neighbours_A": {"Ru": [2.13, 2.13, 2.2, 2.2, 2.24, 2.24]}, "next_atom_beyond_those_A": 3.2, "Voronoi_volume_A3": 10.8, "from_the_nearest_Ru_site_A": 1.71, "Bader_charge_e": 0.07}, "over_the_lowest_form_eV": {"r²SCAN": 0.0}}, {"form": "B", "P": {"height_A": 0.0, "neighbours_A": {"Ru": [2.12, 2.12, 2.14, 2.14, 2.42, 2.43]}, "next_atom_beyond_those_A": 2.82, "Voronoi_volume_A3": 10.6, "from_the_nearest_Ru_site_A": 1.76, "Bader_charge_e": 0.08}, "over_the_lowest_form_eV": {"r²SCAN": 0.63}}, {"form": "C", "P": {"height_A": 1.75, "neighbours_A": {"Ru": [2.09, 2.17, 2.18, 2.21, 2.24]}, "next_atom_beyond_those_A": 2.57, "Voronoi_volume_A3": 10.8, "from_the_nearest_Ru_site_A": 1.32, "Bader_charge_e": 0.08}, "over_the_lowest_form_eV": {"r²SCAN": 1.65}}], "lowest_form_over_the_lowest_state_of_P_here_eV": {"r²SCAN": 1.15, "PBEsol": 1.39, "RPBE": 1.03}, "main_hops": [{"hop": 1, "between_forms": ["B", "C"], "atoms_that_move_A": [["P", 2.64]], "P_at_the_top": {"height_A": 1.58, "neighbours_A": {"Ru": [2.09, 2.15, 2.16, 2.42, 2.42, 2.48]}, "next_atom_beyond_those_A": 2.85, "Voronoi_volume_A3": 11.7, "Bader_charge_e": 0.03}, "top_over_its_two_ends_eV": {"r²SCAN": [1.27, 0.25]}, "top_over_the_lowest_form_eV": {"r²SCAN": 1.91}}, {"hop": 2, "between_forms": ["B", "C"], "atoms_that_move_A": [["P", 2.5], ["Ru", 0.82]], "P_at_the_top": {"height_A": 1.6, "neighbours_A": {"Ru": [2.09, 2.15, 2.15]}, "next_atom_beyond_those_A": 2.4, "Voronoi_volume_A3": 11.3, "Bader_charge_e": 0.03}, "top_over_its_two_ends_eV": {"r²SCAN": [1.31, 0.29]}, "top_over_the_lowest_form_eV": {"r²SCAN": 1.94}}], "lowest_route_along_[3-1-20]": {"hops_in_a_repeat": 4, "repeat_A": {"[3-1-20]": 6.19, "[-15-40]": 3.58}, "highest_hop": 2, "migration_barrier_eV": {"r²SCAN": 1.94, "PBEsol": 2.0, "RPBE": 1.82}}, "lowest_route_along_[-15-40]": {"hops_in_a_repeat": 4, "repeat_A": {"[3-1-20]": 6.19, "[-15-40]": 3.58}, "highest_hop": 2, "migration_barrier_eV": {"r²SCAN": 1.94, "PBEsol": 2.0, "RPBE": 1.82}}}], "result": {"in the perfect crystal": {"carried_in_r²SCAN_by": "P in place of Ru, with one Ru vacancy", "activation_energy_eV": {"r²SCAN": 3.62, "PBEsol": 3.96, "RPBE": 3.35}}, "along [3-1-20]": {"carried_in_r²SCAN_by": "P as an interstitial, or on a site beside an interstitial Ru atom", "activation_energy_eV": {"r²SCAN": 3.09, "PBEsol": 3.39, "RPBE": 2.85}}, "along [-15-40]": {"carried_in_r²SCAN_by": "P as an interstitial, or on a site beside an interstitial Ru atom", "activation_energy_eV": {"r²SCAN": 3.09, "PBEsol": 3.39, "RPBE": 2.85}}, "segregation_energy_eV_negative_if_bound": {"r²SCAN": -1.13, "PBEsol": -1.08, "RPBE": -1.07}, "easiest_top_over_the_lowest_state_in_the_perfect_crystal_eV": {"r²SCAN": 1.97, "PBEsol": 2.31, "RPBE": 1.79}, "easiest_direction_less_the_perfect_crystal_eV": {"r²SCAN": -0.53, "PBEsol": -0.57, "RPBE": -0.5}, "agreement": "The methods agree on the sign. In r²SCAN, PBEsol and RPBE the activation energy is lower along the boundary. They span 0.07 eV, or 12% of the largest.", "with_the_segregation_energy_counted": {"about": "That difference plus the segregation energy is the change in the activation energy of the flux of P, while it's dilute and in equilibrium with the perfect crystal. A strongly bound one soon fills its sites, and then gains less.", "easiest_direction_less_the_perfect_crystal_eV": {"r²SCAN": -1.65, "PBEsol": -1.65, "RPBE": -1.57}, "agreement": "The methods agree on the sign. In r²SCAN, PBEsol and RPBE that flux has a lower activation energy along the boundary. They span 0.08 eV, or 5% of the largest."}, "log10_rates": {"about": "The common logarithm of (kT/h) exp(−E/kT), per second, with that activation energy as E. The prefactor is assumed, and entropies and correlation are left out, so it may be off by a few powers of ten.", "at_100_C": {"easiest direction": {"r²SCAN": -28.8, "PBEsol": -32.9, "RPBE": -25.6, "spread": 7.3}, "perfect crystal": {"r²SCAN": -36.0, "PBEsol": -40.6, "RPBE": -32.4, "spread": 8.2}}, "at_400_C": {"easiest direction": {"r²SCAN": -10.0, "PBEsol": -12.2, "RPBE": -8.2, "spread": 4.0}, "perfect crystal": {"r²SCAN": -14.0, "PBEsol": -16.5, "RPBE": -11.9, "spread": 4.6}}}}, "structures": {"of": "P as an interstitial, or on a site beside an interstitial Ru atom, at the boundary, relaxed in r²SCAN", "cell_A": [[12.3917, 0.0, 0.0], [-6.1959, 10.7316, 0.0], [0.0, 0.0, 25.8435]], "boundary_at_z_A": 12.92, "symbols": "Ru Ru Ru Ru Ru Ru Ru Ru Ru Ru Ru Ru Ru Ru Ru Ru Ru Ru Ru Ru Ru Ru Ru Ru Ru Ru Ru Ru Ru Ru Ru Ru Ru Ru Ru Ru Ru Ru Ru Ru Ru Ru Ru Ru Ru Ru Ru Ru Ru Ru Ru Ru Ru Ru Ru Ru Ru Ru Ru Ru Ru Ru Ru Ru Ru Ru Ru Ru Ru Ru Ru Ru Ru Ru Ru Ru Ru Ru Ru Ru Ru Ru Ru Ru Ru Ru Ru Ru Ru Ru Ru Ru Ru Ru Ru Ru Ru Ru Ru Ru Ru Ru Ru Ru Ru Ru Ru Ru Ru Ru Ru Ru Ru Ru Ru Ru Ru Ru Ru Ru Ru Ru Ru Ru Ru Ru Ru Ru Ru Ru Ru Ru Ru Ru Ru Ru Ru Ru Ru Ru Ru Ru Ru Ru Ru Ru Ru Ru Ru Ru Ru Ru Ru Ru Ru Ru Ru Ru Ru Ru Ru Ru Ru Ru Ru Ru Ru Ru Ru Ru Ru Ru Ru Ru Ru Ru Ru Ru Ru Ru Ru Ru Ru Ru Ru Ru Ru Ru Ru Ru Ru Ru Ru Ru Ru Ru Ru Ru Ru Ru Ru Ru Ru Ru Ru Ru Ru Ru Ru Ru Ru Ru Ru Ru Ru Ru Ru Ru Ru Ru Ru Ru Ru Ru Ru Ru Ru Ru Ru Ru Ru Ru Ru Ru Ru Ru Ru Ru Ru Ru Ru Ru Ru Ru Ru Ru Ru Ru Ru Ru Ru Ru P", "lowest_form_A": [[2.06, 3.58, 1.09], [-0.6, 4.1, 1.16], [-2.34, 2.05, 1.16], [-3.25, 4.58, 1.16], [0.36, 1.55, 1.19], [1.16, 6.06, 1.19], [4.67, 3.12, 1.19], [-4.67, 3.12, 24.66], [-0.36, 1.55, 24.66], [-1.16, 6.06, 24.66], [2.34, 2.05, 24.69], [3.25, 4.58, 24.69], [0.6, 4.1, 24.69], [-2.06, 3.58, 24.75], [8.26, 7.15, 1.09], [5.6, 7.68, 1.16], [3.85, 5.62, 1.16], [2.94, 8.16, 1.16], [6.56, 5.12, 1.19], [7.35, 9.64, 1.19], [10.87, 6.7, 1.19], [1.52, 6.7, 24.66], [5.83, 5.12, 24.66], [5.04, 9.64, 24.66], [8.54, 5.62, 24.69], [9.45, 8.16, 24.69], [6.8, 7.68, 24.69], [4.13, 7.15, 24.75], [2.06, 10.73, 1.09], [-0.6, 11.26, 1.16], [-2.34, 9.2, 1.16], [-3.25, 11.74, 1.16], [0.36, 8.7, 1.19], [1.16, 13.22, 1.19], [4.67, 10.27, 1.19], [-4.67, 10.27, 24.66], [-0.36, 8.7, 24.66], [-1.16, 13.22, 24.66], [2.34, 9.2, 24.69], [3.25, 11.74, 24.69], [0.6, 11.26, 24.69], [-2.06, 10.73, 24.75], [-4.7, 4.09, 3.25], [-1.16, 1.05, 3.25], [-0.31, 5.64, 3.25], [3.24, 2.57, 3.25], [0.6, 3.09, 3.25], [2.38, 5.12, 3.25], [-2.06, 3.59, 3.29], [2.08, 3.61, 5.35], [-2.35, 2.08, 5.37], [-0.58, 4.12, 5.37], [-3.23, 4.63, 5.37], [0.32, 1.57, 5.38], [1.19, 6.16, 5.38], [4.74, 3.1, 5.38], [-0.28, 5.67, 7.52], [-1.17, 1.07, 7.49], [-4.69, 4.13, 7.52], [2.38, 5.16, 7.53], [0.61, 3.14, 7.52], [3.28, 2.62, 7.51], [-2.04, 3.62, 7.54], [2.1, 3.63, 9.61], [-3.2, 4.66, 9.65], [-0.57, 4.16, 9.65], [-2.34, 2.1, 9.65], [4.75, 3.15, 9.64], [1.2, 6.18, 9.66], [0.28, 1.64, 9.57], [-0.32, 5.71, 11.72], [-1.12, 1.17, 11.73], [-4.64, 4.11, 11.73], [0.58, 3.16, 11.76], [2.37, 5.16, 11.75], [3.33, 2.67, 11.78], [-2.02, 3.61, 11.83], [2.06, 3.53, 14.02], [-2.4, 5.06, 14.08], [-3.28, 2.51, 14.09], [-0.65, 2.98, 14.07], [4.63, 3.94, 14.1], [0.33, 5.53, 14.11], [1.13, 1.08, 14.18], [-0.36, 1.48, 16.2], [-1.2, 6.05, 16.18], [-4.75, 3.02, 16.18], [3.21, 4.55, 16.18], [0.56, 4.01, 16.19], [2.35, 2.0, 16.2], [-2.09, 3.52, 16.23], [2.04, 3.53, 18.3], [-3.27, 2.51, 18.32], [-0.62, 3.02, 18.32], [-2.39, 5.06, 18.31], [1.15, 0.98, 18.33], [0.28, 5.57, 18.32], [4.69, 4.03, 18.33], [-1.19, 6.1, 20.46], [-0.32, 1.51, 20.47], [-4.73, 3.04, 20.46], [3.23, 4.57, 20.47], [0.57, 4.06, 20.47], [2.34, 2.02, 20.47], [-2.08, 3.55, 20.49], [2.06, 3.56, 22.55], [-3.25, 2.54, 22.6], [-0.6, 3.06, 22.59], [-2.38, 5.09, 22.59], [0.31, 5.6, 22.59], [1.16, 1.02, 22.59], [4.7, 4.06, 22.6], [1.49, 7.66, 3.25], [5.03, 4.63, 3.25], [5.89, 9.21, 3.25], [9.44, 6.14, 3.25], [6.8, 6.67, 3.25], [8.57, 8.7, 3.25], [4.14, 7.17, 3.29], [8.28, 7.18, 5.36], [3.85, 5.65, 5.37], [5.62, 7.69, 5.37], [2.97, 8.2, 5.37], [6.51, 5.14, 5.38], [7.39, 9.73, 5.37], [10.93, 6.68, 5.38], [5.92, 9.24, 7.51], [5.04, 4.66, 7.52], [1.51, 7.71, 7.52], [8.59, 8.73, 7.51], [6.81, 6.69, 7.51], [9.47, 6.18, 7.52], [4.15, 7.2, 7.55], [8.29, 7.19, 9.59], [3.0, 8.24, 9.65], [5.64, 7.7, 9.64], [3.86, 5.68, 9.66], [10.94, 6.73, 9.64], [7.41, 9.77, 9.61], [6.54, 5.17, 9.65], [5.82, 9.21, 11.67], [5.09, 4.75, 11.75], [1.57, 7.68, 11.73], [6.82, 6.68, 11.76], [8.72, 8.64, 11.64], [9.48, 6.2, 11.77], [4.17, 7.19, 11.82], [8.25, 7.06, 14.04], [3.75, 8.65, 14.08], [2.91, 6.1, 14.09], [5.55, 6.52, 14.06], [10.83, 7.51, 14.1], [6.26, 8.96, 14.32], [7.31, 4.58, 14.12], [5.84, 5.04, 16.2], [4.92, 9.66, 16.27], [1.45, 6.6, 16.18], [9.41, 8.09, 16.22], [6.76, 7.53, 16.27], [8.53, 5.57, 16.2], [4.1, 7.1, 16.24], [8.25, 7.1, 18.34], [2.92, 6.08, 18.32], [5.57, 6.58, 18.33], [3.79, 8.63, 18.33], [7.34, 4.55, 18.33], [6.46, 9.15, 18.34], [10.89, 7.61, 18.33], [5.0, 9.67, 20.47], [5.88, 5.08, 20.47], [1.46, 6.62, 20.46], [9.43, 8.15, 20.48], [6.77, 7.63, 20.48], [8.54, 5.59, 20.48], [4.11, 7.12, 20.5], [8.25, 7.14, 22.56], [2.95, 6.11, 22.6], [5.59, 6.64, 22.6], [3.82, 8.66, 22.6], [6.5, 9.18, 22.59], [7.36, 4.6, 22.6], [10.9, 7.63, 22.6], [-4.7, 11.24, 3.25], [-1.16, 8.21, 3.25], [-0.31, 12.79, 3.25], [3.24, 9.72, 3.25], [0.6, 10.24, 3.25], [2.38, 12.27, 3.25], [-2.06, 10.75, 3.29], [2.08, 10.76, 5.36], [-2.34, 9.23, 5.37], [-0.57, 11.27, 5.37], [-3.22, 11.79, 5.37], [0.32, 8.72, 5.38], [1.2, 13.31, 5.38], [4.73, 10.25, 5.38], [-0.27, 12.83, 7.51], [-1.14, 8.23, 7.52], [-4.69, 11.29, 7.5], [2.38, 12.31, 7.53], [0.62, 10.27, 7.53], [3.27, 9.76, 7.53], [-2.03, 10.77, 7.51], [2.1, 10.78, 9.62], [-3.14, 11.84, 9.58], [-0.56, 11.3, 9.65], [-2.3, 9.27, 9.62], [4.74, 10.3, 9.64], [1.2, 13.33, 9.66], [0.36, 8.75, 9.66], [-0.31, 12.84, 11.72], [-1.09, 8.32, 11.75], [-4.63, 11.57, 11.53], [0.61, 10.28, 11.76], [2.38, 12.32, 11.75], [3.29, 9.81, 11.78], [-1.99, 10.79, 11.8], [2.06, 10.68, 14.02], [-2.37, 12.21, 14.09], [-3.13, 9.59, 14.2], [-0.63, 10.15, 14.07], [4.62, 11.12, 14.12], [0.32, 12.69, 14.12], [1.09, 8.15, 14.12], [-0.35, 8.63, 16.2], [-1.2, 13.21, 16.19], [-4.75, 10.16, 16.23], [3.2, 11.71, 16.19], [0.56, 11.17, 16.2], [2.31, 9.15, 16.19], [-2.08, 10.69, 16.26], [2.04, 10.69, 18.3], [-3.26, 9.66, 18.33], [-0.61, 10.17, 18.32], [-2.39, 12.22, 18.34], [1.15, 8.13, 18.33], [0.28, 12.73, 18.33], [4.69, 11.21, 18.36], [-1.19, 13.25, 20.46], [-0.32, 8.66, 20.47], [-4.73, 10.2, 20.47], [3.22, 11.73, 20.47], [0.58, 11.21, 20.47], [2.34, 9.17, 20.48], [-2.08, 10.7, 20.49], [2.06, 10.72, 22.56], [-3.25, 9.69, 22.6], [-0.6, 10.22, 22.59], [-2.38, 12.24, 22.6], [0.31, 12.76, 22.6], [1.16, 8.18, 22.6], [4.7, 11.21, 22.6], [1.32, -0.76, 12.92]], "top_of_the_easiest_route_A": [[2.06, 3.58, 1.09], [-0.6, 4.1, 1.16], [-2.34, 2.05, 1.16], [-3.25, 4.58, 1.16], [0.36, 1.55, 1.19], [1.16, 6.06, 1.19], [4.67, 3.12, 1.19], [-4.67, 3.12, 24.66], [-0.36, 1.55, 24.66], [-1.16, 6.06, 24.66], [2.34, 2.05, 24.69], [3.25, 4.58, 24.69], [0.6, 4.1, 24.69], [-2.06, 3.58, 24.75], [8.26, 7.15, 1.09], [5.6, 7.68, 1.16], [3.85, 5.62, 1.16], [2.94, 8.16, 1.16], [6.56, 5.12, 1.19], [7.35, 9.64, 1.19], [10.87, 6.7, 1.19], [1.52, 6.7, 24.66], [5.83, 5.12, 24.66], [5.04, 9.64, 24.66], [8.54, 5.62, 24.69], [9.45, 8.16, 24.69], [6.8, 7.68, 24.69], [4.13, 7.15, 24.75], [2.06, 10.73, 1.09], [-0.6, 11.26, 1.16], [-2.34, 9.2, 1.16], [-3.25, 11.74, 1.16], [0.36, 8.7, 1.19], [1.16, 13.22, 1.19], [4.67, 10.27, 1.19], [-4.67, 10.27, 24.66], [-0.36, 8.7, 24.66], [-1.16, 13.22, 24.66], [2.34, 9.2, 24.69], [3.25, 11.74, 24.69], [0.6, 11.26, 24.69], [-2.06, 10.73, 24.75], [-4.71, 4.07, 3.25], [-1.17, 1.03, 3.25], [-0.31, 5.62, 3.25], [3.24, 2.55, 3.25], [0.59, 3.07, 3.25], [2.37, 5.1, 3.25], [-2.06, 3.57, 3.29], [2.06, 3.57, 5.35], [-2.36, 2.04, 5.37], [-0.59, 4.08, 5.37], [-3.24, 4.59, 5.37], [0.3, 1.52, 5.38], [1.18, 6.12, 5.38], [4.72, 3.06, 5.38], [-0.3, 5.61, 7.51], [-1.18, 1.01, 7.52], [-4.71, 4.08, 7.5], [2.36, 5.1, 7.52], [0.59, 3.05, 7.53], [3.24, 2.54, 7.51], [-2.06, 3.57, 7.54], [2.07, 3.56, 9.61], [-3.24, 4.59, 9.67], [-0.59, 4.07, 9.64], [-2.36, 2.04, 9.65], [4.69, 3.08, 9.62], [1.17, 6.1, 9.64], [0.32, 1.51, 9.64], [-0.34, 5.6, 11.73], [-1.16, 1.07, 11.72], [-4.72, 4.03, 11.72], [2.37, 5.15, 11.7], [3.3, 2.5, 11.8], [-2.04, 3.58, 11.82], [1.87, 3.82, 13.77], [-2.33, 5.11, 14.08], [-3.09, 2.55, 14.14], [-0.56, 3.11, 14.11], [4.75, 4.11, 14.09], [0.28, 5.72, 14.18], [1.16, 1.12, 14.12], [-0.31, 1.56, 16.21], [-1.19, 6.13, 16.23], [-4.69, 3.1, 16.19], [3.23, 4.61, 16.2], [0.59, 4.12, 16.22], [2.25, 2.06, 16.43], [-2.04, 3.6, 16.26], [2.05, 3.64, 18.37], [-3.24, 2.57, 18.32], [-0.59, 3.08, 18.34], [-2.37, 5.12, 18.34], [1.13, 0.99, 18.42], [0.3, 5.64, 18.36], [4.72, 4.1, 18.34], [-1.18, 6.14, 20.47], [-0.32, 1.54, 20.48], [-4.72, 3.08, 20.46], [3.25, 4.61, 20.48], [0.58, 4.1, 20.49], [2.36, 2.05, 20.48], [-2.07, 3.58, 20.5], [2.06, 3.58, 22.55], [-3.24, 2.55, 22.6], [-0.6, 3.08, 22.6], [-2.37, 5.11, 22.6], [0.31, 5.63, 22.6], [1.17, 1.04, 22.6], [4.71, 4.07, 22.6], [1.49, 7.64, 3.25], [5.03, 4.61, 3.25], [5.88, 9.19, 3.25], [9.43, 6.12, 3.25], [6.79, 6.65, 3.25], [8.56, 8.68, 3.25], [4.13, 7.15, 3.29], [8.26, 7.14, 5.35], [3.83, 5.62, 5.37], [5.61, 7.66, 5.37], [2.96, 8.17, 5.37], [6.5, 5.1, 5.38], [7.37, 9.69, 5.38], [10.91, 6.64, 5.38], [5.9, 9.18, 7.52], [5.02, 4.6, 7.49], [1.48, 7.65, 7.52], [8.55, 8.67, 7.52], [6.79, 6.63, 7.53], [9.44, 6.12, 7.53], [4.14, 7.15, 7.54], [8.26, 7.13, 9.62], [2.96, 8.17, 9.65], [5.61, 7.64, 9.66], [3.84, 5.62, 9.62], [10.91, 6.63, 9.65], [7.37, 9.67, 9.65], [6.51, 5.09, 9.64], [5.83, 9.18, 11.73], [5.03, 4.62, 11.68], [1.52, 7.61, 11.73], [6.8, 6.58, 11.77], [8.54, 8.67, 11.75], [9.46, 6.13, 11.77], [4.14, 7.14, 11.82], [8.28, 7.22, 14.01], [3.87, 8.72, 14.07], [2.96, 6.17, 14.06], [5.6, 6.66, 14.1], [10.83, 7.58, 14.16], [6.61, 9.24, 14.1], [7.36, 4.77, 14.15], [5.89, 5.14, 16.2], [5.05, 9.71, 16.18], [1.51, 6.66, 16.22], [9.43, 8.21, 16.2], [6.8, 7.68, 16.18], [8.58, 5.66, 16.2], [4.13, 7.17, 16.23], [8.26, 7.17, 18.3], [2.97, 6.14, 18.32], [5.61, 6.66, 18.31], [3.84, 8.7, 18.31], [7.38, 4.62, 18.32], [6.5, 9.21, 18.33], [10.91, 7.68, 18.33], [5.02, 9.71, 20.47], [5.9, 5.12, 20.46], [1.48, 6.66, 20.46], [9.44, 8.19, 20.47], [6.78, 7.67, 20.47], [8.56, 5.63, 20.48], [4.13, 7.16, 20.49], [8.26, 7.16, 22.55], [2.96, 6.13, 22.6], [5.6, 6.65, 22.59], [3.82, 8.68, 22.59], [6.51, 9.2, 22.6], [7.37, 4.62, 22.59], [10.91, 7.66, 22.6], [-4.71, 11.22, 3.25], [-1.17, 8.19, 3.25], [-0.32, 12.77, 3.25], [3.24, 9.7, 3.25], [0.59, 10.23, 3.25], [2.37, 12.25, 3.25], [-2.06, 10.73, 3.29], [2.07, 10.72, 5.35], [-2.36, 9.19, 5.37], [-0.59, 11.23, 5.37], [-3.24, 11.74, 5.37], [0.3, 8.68, 5.38], [1.18, 13.27, 5.37], [4.72, 10.22, 5.38], [-0.3, 12.77, 7.5], [-1.17, 8.16, 7.51], [-4.72, 11.22, 7.51], [2.37, 12.24, 7.51], [0.6, 10.2, 7.51], [3.25, 9.7, 7.53], [-2.07, 10.71, 7.53], [2.08, 10.73, 9.6], [-3.25, 11.74, 9.65], [-0.58, 11.2, 9.6], [-2.37, 9.16, 9.62], [4.71, 10.22, 9.66], [1.21, 13.26, 9.59], [0.32, 8.67, 9.64], [-0.35, 12.76, 11.57], [-1.16, 8.2, 11.71], [-4.69, 11.16, 11.73], [0.62, 10.18, 11.72], [2.34, 12.24, 11.78], [3.25, 9.71, 11.75], [-2.12, 10.67, 11.7], [2.12, 10.77, 14.0], [-1.38, 11.98, 13.73], [-3.23, 9.77, 14.06], [-0.55, 9.81, 13.95], [4.72, 11.22, 14.13], [0.74, 13.06, 13.81], [1.29, 8.2, 14.17], [-0.29, 8.68, 16.21], [-1.15, 13.28, 16.22], [-4.7, 10.26, 16.18], [3.25, 11.76, 16.2], [0.57, 11.27, 16.09], [2.39, 9.23, 16.2], [-2.03, 10.76, 16.2], [2.04, 10.75, 18.27], [-3.24, 9.73, 18.31], [-0.58, 10.24, 18.3], [-2.34, 12.26, 18.35], [1.19, 8.19, 18.33], [0.31, 12.78, 18.29], [4.71, 11.24, 18.33], [-1.17, 13.29, 20.45], [-0.3, 8.7, 20.46], [-4.71, 10.22, 20.48], [3.24, 11.76, 20.46], [0.59, 11.25, 20.45], [2.36, 9.21, 20.46], [-2.06, 10.73, 20.48], [2.06, 10.74, 22.55], [-3.23, 9.71, 22.6], [-0.59, 10.23, 22.6], [-2.37, 12.26, 22.59], [0.32, 12.78, 22.59], [1.17, 8.2, 22.59], [4.7, 11.23, 22.6], [0.56, 3.03, 11.71], [3.21, 2.32, 14.52]]}, "run_times": ["search for forms and paths on the learned potential PET-MAD, 22 runs (95 to 253 atoms): 2 to 1,724 s each on 8 vCPUs (AMD EPYC, Intel Xeon).", "search for forms and paths on the learned potential PET-MAD, 2 runs (251 to 253 atoms): 2,884 to 4,696 s each on 16 vCPUs (AMD EPYC, Intel Xeon).", "force constants on the learned potential PET-MAD, from which DFT's optimiser starts, 13 runs (251 to 253 atoms): 116 to 434 s each on 8 vCPUs (AMD EPYC, Intel Xeon).", "r²SCAN relaxations of forms, paths and saddles in the DFT code, 16 runs (251 to 253 atoms): 15 to 218 s each on one H100.", "r²SCAN single point, with a search for lower electronic states, in the DFT code, 14 runs (251 to 253 atoms): 82 to 129 s each on one H100.", "PBEsol stresses of the perfect crystal, for its lattice, in the DFT code (2 atoms): 13 s on 16 vCPUs (AMD EPYC).", "PBEsol single point, with a search for lower electronic states, in the DFT code, 7 runs (251 to 253 atoms): 41 to 47 s each on one H100.", "RPBE stresses of the perfect crystal, for its lattice, in the DFT code (2 atoms): 13 s on 16 vCPUs (AMD EPYC).", "RPBE single point, with a search for lower electronic states, in the DFT code, 7 runs (251 to 253 atoms): 43 to 56 s each on one H100.", "r²SCAN single point, with a search for lower electronic states, in the DFT code (252 atoms): 91 s on one H200.", "PBEsol single point, with a search for lower electronic states, in the DFT code (252 atoms): 43 s on one H200.", "RPBE single point, with a search for lower electronic states, in the DFT code (252 atoms): 50 s on one H200.", "r²SCAN relaxations of forms, paths and saddles in the DFT code, 12 runs (95 to 97 atoms): 143 to 4,014 s each on 8 vCPUs (AMD EPYC, Intel Xeon).", "r²SCAN single point, with a search for lower electronic states, in the DFT code, 9 runs (95 to 97 atoms): 567 to 1,346 s each on 8 vCPUs (AMD EPYC, Intel Xeon).", "PBEsol single point, with a search for lower electronic states, in the DFT code, 6 runs (95 to 97 atoms): 238 to 523 s each on 8 vCPUs (AMD EPYC, AMD EPYC 9755).", "RPBE single point, with a search for lower electronic states, in the DFT code, 6 runs (95 to 97 atoms): 251 to 505 s each on 8 vCPUs (AMD EPYC, AMD EPYC 9755)."]}